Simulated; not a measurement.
{"film": "amorphous In–Ga oxide (In:Ga = 2:1)", "defect": "an oxygen vacancy", "method": "Plane-wave PAW DFT in VASP 6.6.1, with the potentials In_d, Ga_d_GW, Zn, O and H, at 450 eV, in a periodic amorphous cell of about 72 metal atoms, made self-consistent at the one k-point (¼, ¼, ¼). Each run begins with a rough one in PBEsol, which in a charged cell gives a BRMIX warning, as it starts from neutral atoms. Every run is a single point at a structure that r²SCAN relaxed in our DFT code, in a cell that a learned potential had quenched. A defect's structure is a minimum from a search about one site. It needn't be the lowest there, nor its charge the stable one. The cell has one defect for about 100 O, and a uniform background cancels any charge. Its O are matched to the perfect film's by the least movement, which also names any vacant site, and a distance from the defect is from the nearest of that site and its H. r²SCAN and LAK are meta-GGAs, and HSE06 is a screened hybrid. A shift is a core electron's binding energy, as XPS sees it, less its element's mean in the perfect cell. An initial-state shift has no hole, and is that of the depth of r²SCAN's 1s level, for the metals too. A shift with the hole comes from the cost in total energy of taking an electron from one atom's O 1s, In 3d, Ga 2p or Zn 2p shell and out of the cell, while the valence electrons relax, without spin, and the atoms and the other core electrons are held. That cost less the 1s level's depth is set against its mean over eight O, or two atoms of that metal, drawn at random from the perfect cell, and the difference is added to the initial-state shift. A defect's cell is aligned with the perfect one on the levels of the half of the atoms that lie furthest from the defect. The atoms described are any hydroxyl's O, the nearest metal to any H on metal and, where electrons are trapped, the nearby metal or pair of metals whose spheres gain most s electrons in r²SCAN. Beside an H, those must also match the metals that hold the electrons in our DFT code. If that leaves no O or no metal, the most changed one is added, which is that within 4 Å whose 1s level the defect moves most, up or down. In, Ga and Zn count as bonded to O within 2.65, 2.35 and 2.5 Å, and to H within 2.45, 2.2 and 2.25, and H to O within 1.3.", "film's_making": "The film is modelled by 8 cubic, periodic and stoichiometric cells of 180 atoms, with no surface and no hydrogen of their own. A learned potential cooled each from a melt, at 10 K/ps from 1,900 to 700 K, at no pressure. r²SCAN relaxed the cells to zero pressure, though a cube keeps a shear stress of about 1 GPa, and aged them: it put a vacancy (neutral, and +2) or a proton at each O, or a hydride beside each metal atom, relaxed, undid that and relaxed again, and kept any form that was over 0.04 eV lower with no O–O or metal–metal bond. A wider search can still find lower ones. A sputtered or ALD film isn't made so, and its structure may differ.", "known_errors": "An initial-state shift can have the wrong sign beside a defect: in our first 450 or so defects, r²SCAN's hole added 0.4 to 1.0 eV at a hydroxyl, and took 0.3 to 1.0 eV from a metal with trapped electrons, 0.2 ± 0.1 from a hydride's metal and 0.1 ± 0.2 from an O beside a vacancy. Beside a charged defect that was alone, with no free carriers, the shifts would be roughly 0.2 eV higher for each positive charge and lower for each negative one, which can be 100% of them, and that isn't added. The few drawn atoms leave the zero of the shifts with a hole unsure by about 0.04 eV, or 8% of a shift of 0.5 eV. In five defects' cells, a cutoff of 600 eV or four k-points moved r²SCAN's shifts by at most 0.01 eV, or 2% of their mean size. Between gases, such shifts were within about 5% of those of PySCF with all electrons, though each metal had only two or three gases. No larger cell was tried, and no second code has repeated a film.", "lab_check": "Against hydroxyls' measured O 1s shifts in eight crystalline hydroxides and oxyhydroxides, r²SCAN's were 14% (0.16 eV) off on average, mostly too small, which passes our bar of 25%. LAK's and HSE06's were 12% off. In amorphous InGaZnO₄, ZnGa₂O₄ and ZnAl₂O₄, seven separations of O 1s from a metal's line, less the same in that metal's own oxide, were 92% (0.23 eV) off in r²SCAN, which misses that bar, though the sources themselves scatter by 0.1 to 0.3 eV. The shifts of metal–metal bonds in GaSe and InSe had the right sign and were 33% too small, but are too few for a test. No shift at a vacancy or a hydride was checked.", "series": "XPS shifts: oxygen vacancies in amorphous In–Ga oxide (In:Ga = 2:1)", "cell": {"name": "cell 7, site 147", "atoms_with_no_defect": "In48 Ga24 O108", "side_Å": 13.21, "film's_density_g/cm³": 6.44}, "charge": "+2", "metals_about_the_vacant_site_in_the_perfect_film": "In3Ga", "atoms_within_4_Å_of_the_defect_or_described_below,_by_their_numbers_in_this_cell,_xyz_in_Å": "the vacant site: 0.00 0.00 0.00; O 116: 0.25 1.23 -0.86; Ga 55: -1.33 1.15 0.11; In 12: 0.34 -0.58 -1.96; O 146: -1.35 0.10 1.61; In 36: 0.19 -1.41 1.59; O 80: 0.32 -2.30 -0.33; O 133: 1.71 0.11 1.73; O 143: -1.91 -0.58 -1.56; In 10: 2.24 1.27 0.00; O 78: 2.41 -0.22 -1.57; O 120: -0.77 2.73 0.98; O 99: -2.62 1.87 -1.04; O 176: 0.06 0.85 -3.56; O 148: 2.16 -2.53 1.62; Ga 57: -3.09 -1.99 -1.08; Ga 53: 1.84 -3.44 -0.09; O 84: -2.83 -2.61 0.71; O 131: -1.10 -2.09 3.13; Ga 63: -3.06 0.67 -2.38; In 6: 0.72 2.68 -2.86", "about_this_form": ["A wider search in r²SCAN has since found a lower form at this site and charge.", "The film doesn't go back once this defect is undone, so its changes include a lasting rearrangement."], "atoms": [{"line": "O 1s of atom 84", "is": "the most changed O within 4 Å", "neighbours_(and_how_many_O_each_metal_has)": "Ga at 1.91 Å (5 O), In at 2.04 Å (5 O), In at 2.07 Å (5 O)", "from_the_defect_Å": 3.92, "in_the_perfect_film": "Ga at 1.91 Å (5 O), In at 2.06 Å (6 O), In at 2.14 Å (6 O)", "moved_from_there_Å": 0.14, "initial-state_shift_in_r²SCAN_eV": -0.18, "of_which_the_change_from_the_perfect_film_eV": 0.53, "shift_with_the_hole_eV": {"r²SCAN": -0.06, "LAK": -0.06, "HSE06": -0.08}}, {"line": "Ga 2p of atom 55", "is": "the most changed metal within 4 Å", "neighbours": "O at 1.83, 1.86, 1.87 and 1.89 Å; nearest metal Ga at 3.07 Å", "from_the_defect_Å": 1.77, "in_the_perfect_film": "O at 1.86, 1.89, 1.89 and 1.89 Å; nearest metal Ga at 3.04 Å", "moved_from_there_Å": 0.45, "initial-state_shift_in_r²SCAN_eV": 0.02, "of_which_the_change_from_the_perfect_film_eV": -0.38, "shift_with_the_hole_eV": {"r²SCAN": 0.03, "LAK": 0.03, "HSE06": 0.05}}], "other_atoms_within_4_Å": {"columns": "the atom (and its neighbours), its distance from the defect in Å, its initial-state shift in r²SCAN, and the change in that from the perfect film, in eV", "rows": ["O 116 (In3Ga, was In2Ga) 1.52 0.03 0.24", "In 12 (6 O, was 5 O) 2.07 -0.04 -0.09", "O 146 (In2Ga, was In3Ga) 2.10 -0.02 -0.01", "In 36 (5 O, was 6 O) 2.14 0.34 0.11", "O 80 (In2Ga, was InGa2) 2.35 0.21 0.51", "O 133 (In4) 2.44 0.13 0.01", "O 143 (InGa2) 2.53 0.22 0.34", "In 10 (6 O) 2.58 -0.42 -0.34", "O 78 (In2Ga) 2.89 -0.86 -0.31", "O 120 (Ga3) 3.00 0.34 -0.12", "O 99 (InGa2) 3.38 0.54 -0.11", "O 176 (In2Ga) 3.66 -0.01 -0.04", "O 148 (In2Ga2) 3.70 0.43 0.03", "Ga 57 (5 O) 3.84 -0.25 0.17", "Ga 53 (5 O) 3.91 0.03 0.03", "O 131 (In4, was In3) 3.92 0.02 0.51", "Ga 63 (4 O) 3.93 0.34 -0.09", "In 6 (6 O) 3.98 0.18 0.33"]}, "initial-state_shifts_in_r²SCAN_of_the_cell's_107_O": {"mean_change_from_the_perfect_film_of_the_12_within_4_Å_eV": 0.13, "greatest_eV": {"here": 0.9, "at_the_same_sites_in_the_perfect_film": 0.89}, "number_over_+0.8_eV": {"here": 3, "at_the_same_sites_in_the_perfect_film": 3}}, "rough_addition_to_the_shifts_beside_the_defect_if_it_were_alone,_with_no_background_or_free_carriers,_as_a_point_charge_in_the_film's_calculated_static_permittivity_eV": 0.34, "mean_seconds_for_one_hole_on_16_vCPUs,_with_the_last_two_starting_from_r²SCAN's_orbitals": {"the start in PBEsol": 302, "r²SCAN": 486, "LAK": 822, "HSE06": 2756}, "run_times": ["r²SCAN ground state, with core levels and field gradients, in VASP, 2 runs (179 to 180 atoms): 745 to 828 s each on 16 vCPUs (AMD EPYC).", "single points with a core hole in r²SCAN, then LAK, then HSE06, in VASP, 2 runs (179 atoms): 4,213 to 4,523 s each on 16 vCPUs (AMD EPYC).", "LAK ground state, with core levels and field gradients, in VASP (179 atoms): 588 s on 16 vCPUs (AMD EPYC).", "HSE06 ground state, with core levels and field gradients, in VASP (179 atoms): 3,906 s on 16 vCPUs (AMD EPYC)."]}